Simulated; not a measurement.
{"formula": "Cd3ZnO4", "space_group": "Cmmm", "property": "effective masses", "method": {"name": "r²SCAN without spin–orbit coupling or phonons, as the bare bands' conductivity masses, averaged over each edge's carriers at 300 K", "program": "The DFT code and BoltzTraP2 26.3.1"}, "notes": ["A carrier's mass is the harmonic mean over directions.", "The distance to the next band is the least at one k-point, among the states within 0.1 eV of the edge.", "Coordinates of k are in the reciprocal axes of the conventional cell.", "The remaining notes are on the crystal's structure and ground state.", "The gap of an oxide of Zn, Cd, In or tetravalent Sn in r²SCAN is often half the real one."], "caution": "Some of these results are doubtful; see the notes after them.", "structure": {"cell": {"a": 6.528, "b": 9.164, "c": 3.277}, "sites": [["Cd", "2a", 0, 0, 0], ["Cd", "4f", 0.25, 0.25, 0.5], ["Zn", "2b", 0.5, 0, 0], ["O", "4h", 0.2558, 0, 0.5], ["O", "4i", 0, 0.272, 0]], "relaxed_in": "r²SCAN", "starting_structure": "a calculated one from the Alexandria database"}, "values": {"electron_mass_mₑ": 0.18, "electron_density_of_states_mass_mₑ": 0.17, "effective_density_of_conduction_states_at_300_K_per_cm3": 1.8e+18, "conduction_bottom_at": "Γ", "distance_to_the_next_conduction_band_eV": 4.37, "hole_mass_mₑ": 0.87, "hole_masses_by_direction_mₑ": {"along b": 0.46, "along c": 1.6, "along a": 1.6}, "hole_density_of_states_mass_mₑ": 2.0, "effective_density_of_valence_states_at_300_K_per_cm3": 6.8e+19, "valence_top_at": "zone-boundary point k = (0, 1, 0.5)", "distance_to_the_next_valence_band_eV": 0.06}, "ground_state": {"method": "r²SCAN", "program": "dft", "energy_above_hull_meV_per_atom": 71, "magnetic_order": "none"}, "notes_on_the_results": {"notes": ["The valence band comes within 0.02 eV of its top at Γ too.", "The gap of these bands, 0.10 eV, is well under HSE06's with spin–orbit coupling, 0.91, so a light band's mass is probably too light.", "The remaining notes are on the crystal's structure and ground state.", "Another structure of this formula, one from Alexandria in space group Pmn2_1, lies 9 meV per atom below the crystal."], "on_the_method": {"known_error": "These bands' gap is far from HSE06's, which our tests don't cover, and a light band's mass can then be off by a factor of two or more."}}, "run_times": {"this_property": ["r²SCAN single point with band energies (8 atoms, 240 k-points, bands at 100 k-points): 8 s on 4 vCPUs (AMD EPYC).", "r²SCAN single point with band energies, 4 runs (8 atoms, 240 k-points): from 7 s to 10 s (both of those: bands at 320 k-points) on 16 vCPUs (AMD EPYC), summing to 33 s.", "BoltzTraP2, band interpolation and Boltzmann transport (8 atoms, 5 bands, 613 irreducible k-points): 11 s on 4 vCPUs (AMD EPYC).", "Together these used 10 vCPU-minutes."]}}